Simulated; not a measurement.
{"formula": "SbO2", "space_group": "Pna2_1", "property": "relaxed structure and ground state", "method": {"name": "revPBE", "program": "dft", "in_general": "The crystal is relaxed with density functional theory in a plane-wave PAW code, using revPBE, a GGA functional, with spin. DFT starts from a learned potential's guess (PET-MAD or PET-OMat) where that lies near the starting structure, and from the starting structure too where the guess goes far. A few collinear magnetic orders are tried wherever a moment survives, and the relaxation keeps the starting symmetry unless such an order lowers it. All this is at 0 K, for perfectly ordered crystals, without zero-point energy, spin–orbit coupling, a Hubbard U or long-range dispersion forces.", "caveats": ["This is the usual orthorhombic Sb₂O₄. An early report has it as cubic."]}, "values": {"volume_Å3_per_atom": 13.98, "density_g_per_cm3": 6.09, "formation_energy_eV_per_atom": -1.151, "band_gap_eV": 1.84, "least_direct_gap_eV": 1.84, "magnetic_order": "none"}, "structure": {"cell": {"a": 5.616, "b": 4.951, "c": 12.071}, "sites": [["Sb", "4a", 0.0121, 0.043, 0], ["Sb", "4a", 0.1368, 0.5006, 0.2493], ["O", "4a", 0.0869, 0.7803, 0.8091], ["O", "4a", 0.1626, 0.6666, 0.4059], ["O", "4a", 0.1273, 0.2729, 0.6896], ["O", "4a", 0.1783, 0.3371, 0.0947]], "relaxed_in": "revPBE", "starting_structure": "a measured one from the Crystallography Open Database", "before_relaxation": {"space_group": "Pna2_1", "cell": {"a": 5.434, "b": 4.809, "c": 11.779}, "sites": [["Sb", "4a", 0.0225, 0.0358, 0], ["Sb", "4a", 0.1273, 0.5008, 0.2483], ["O", "4a", 0.0822, 0.7979, 0.8052], ["O", "4a", 0.1482, 0.668, 0.4076], ["O", "4a", 0.1512, 0.2946, 0.6912], ["O", "4a", 0.1825, 0.3428, 0.0952]]}}, "measured": ["Measured at an unlisted temperature: a = 5.434 Å, b = 4.809 Å and c = 11.779 Å (Amador et al., Inorganic Chemistry, 1988; COD 9012516). The relaxed volume is 9.0% larger. In the measured cell, the relaxed fractional coordinates put every atom within 0.17 Å of its measured place."], "notes_on_the_results": {"notes": ["Relaxed SbO₂: space group Pna2_1, 24 atoms in the primitive cell, 13.98 Å³ per atom, 6.09 g/cm³", "Neighbours: Sb1 has 6 O (4 at 2.07 to 2.27 and 2 at 2.68 to 2.88 Å) [1 more O at 3.34 Å]. Sb2 has 6 O at 1.99 to 2.07 Å [SbO₆ octahedron, angles 80 to 99°]. O1 has 3 Sb (1 at 2.01, 1 at 2.03 and 1 at 2.68 Å, the nearest two 136° apart). O2 has 3 Sb (1 at 2.07, 1 at 2.08 and 1 at 2.24 Å). O3 has 3 Sb (1 at 1.99, 1 at 2.02 and 1 at 2.88 Å, the nearest two 137° apart). O4 has 3 Sb (1 at 2.05, 1 at 2.07 and 1 at 2.27 Å). The shortest Sb–Sb distance is 3.48 Å.", "Formation energy: −1.151 eV per atom, from rhombohedral Sb (space group R-3m) and O₂ molecules.", "Magnetism: no moments survive from a start with parallel spins.", "Band gap (revPBE): 1.84 eV, direct, at a point near k = (0, 0, 0.25). Here k is in the reciprocal axes of the conventional cell."]}, "run_times": {"this_calculation": ["revPBE single point, 2 runs (24 atoms): 37 s (32 k-points, spin-polarised) and 38 s (120 k-points) on 4 vCPUs (AMD EPYC).", "revPBE relaxation (24 atoms, 32 k-points, 9 steps): 52 s on 4 vCPUs (Intel Xeon).", "revPBE single point with band energies (24 atoms, 24 k-points, bands at 70 k-points): 14 s on 16 vCPUs (AMD EPYC).", "revPBE single point with band energies (24 atoms, 24 k-points, bands at 10 k-points): 13 s on 4 vCPUs (AMD EPYC).", "Together these used 13 vCPU-minutes."]}}